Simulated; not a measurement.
{"formula": "AgCd2GaS4", "space_group": "I-42m", "property": "point defect", "of": {"defect": "S vacancy"}, "method": {"name": "HSE06 supercell at one k-point, with the atoms held where r²SCAN left them after a search in PBEsol, and corrected for its size", "program": "VASP 6.6.1, with our DFT code for the band gap and the permittivities, and pydefect 0.10.1 for the correction", "known_error": "Seven anion vacancies' levels were 0.5 eV from measured ones on average."}, "notes": ["Charges from +2 to −2 were calculated, in a supercell of 48 atoms whose images lie 10.7 Å apart. There, at one mean-value k-point, away from Γ, VASP relaxed 14 defect structures with PBEsol, and then, with r²SCAN, the best at each charge that the defect held. A relaxation stops, often at its first step in the second functional, once it is predicted to gain under 4 meV more in the first or 8 meV in the second, and that gain is counted. One that runs out of steps may have up to 50 meV left. The size correction (after Kumagai and Oba) uses a static permittivity of 9.0 to 9.2 by axis.", "VASP then ran HSE06 on six of the defect's structures and on the perfect cell, with the atoms held. Those are the states that were stable in r²SCAN or might become so, and the hybrid hasn't tested any other charge. The valence-band top is the perfect cell's highest level, moved by r²SCAN's step from its k-point to the true top, and the gap of 2.1 eV is HSE06's by our DFT code.", "Only the nearest neighbours are listed, so longer bonds may be left out.", "The remaining notes are on the crystal's structure and ground state.", "r²SCAN puts Cu's and Ag's filled d levels too high, so such a compound's gap is typically 0.6 to 1.1 eV too narrow, and can close."], "caution": "Some of these results are doubtful; see the notes after them.", "values": {"host_band_gap_eV": 2.1, "stable_charges": [2, 0], "transition_levels": [{"charges": "+2/0", "above_valence_band_eV": 1.15, "below_conduction_band_eV": 0.95}]}, "structure": {"cell": {"a": 5.829, "c": 11.036}, "sites": [["Ag", "2a", 0, 0, 0], ["Cd", "4d", 0, 0.5, 0.25], ["Ga", "2b", 0, 0, 0.5], ["S", "8i", 0.2292, 0.2292, 0.3834]], "relaxed_in": "r²SCAN", "starting_structure": "a calculated one from the Alexandria database"}, "ground_state": {"method": "r²SCAN", "program": "our DFT code", "energy_above_hull_meV_per_atom": 1, "magnetic_order": "none"}, "notes_on_the_results": {"notes": ["As the Fermi level rises through the gap, the defect's charge goes from +2 to 0. (+2/0) lies 1.15 eV above the valence-band top and 0.95 eV below the conduction-band bottom. It takes more than one electron at once (negative U), and there the charge +1 lies 0.44 eV higher. No negative state was found to be stable in the gap (though the crossing (0/−1) lies only 0.16 eV inside the conduction band).", "Counting from the valence-band top, the study from r²SCAN's energies, in the same gap, has (+2/0) at 0.93 eV.", "At a charge of +2, its nearest Ga (at first 2.29 Å away) moves about 0.65 Å outwards, its 2 nearest Cd (at first 2.54 Å away) move about 0.7 Å outwards, and its nearest Ag (at first 2.58 Å away) moves about 0.6 Å outwards. At a charge of 0, one Ag atom nearby moves 1.4 Å towards the site, and then has 1 Ga at 2.69 Å, 2 S at 2.84 to 2.87 Å and 2 Cd at 2.88 Å.", "Another form of this crystal is 2 meV per atom lower, so this one may be unstable to a distortion that this supercell can't hold."]}, "run_times": {"this_property": ["Our DFT code, r²SCAN single point (8 atoms, 75 k-points): 6 s on 4 vCPUs (AMD EPYC).", "Our DFT code, HSE06 single point with band energies (8 atoms, 75 k-points, bands at 2 k-points): 48 s on 16 vCPUs (AMD EPYC).", "Our DFT code, r²SCAN single point with band energies (8 atoms, 5×5×5 k-mesh, bands at 4 k-points): 8 s on 4 vCPUs (AMD EPYC).", "Our DFT code, r²SCAN DFPT Γ-point phonons, permittivity and Born charges with their ground state (8 atoms, 147 k-points, further k-points of its own for the field's response): 43 s on 16 vCPUs (AMD EPYC).", "pydefect, finite-size charge corrections, 23 runs: 2 to 3 s each on 4 vCPUs, summing to 47 s.", "Its runs, timed or not, include those on the perfect crystal, and the semilocal search for the defect's structures."]}}